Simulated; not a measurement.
{"formula": "Mg4Ga15Al", "space_group": "P4/mmm", "property": "plasma frequency and Fermi velocity", "method": {"name": "r²SCAN", "program": "The DFT code and BoltzTraP2 26.3.1", "known_error": "In our tests on 28 metals, its plasma frequencies missed the measured ones by 13% in the median and were mostly too high, most of all in the magnets Fe and FeSn, at 1.7 and 2.6 times the measured."}, "notes": ["BoltzTraP2 interpolated the bands from 7245 irreducible k-points. The sums over the Fermi surface are at 300 K, without spin–orbit coupling. The plasma frequency is Drude's, unscreened. All electrons are taken to have one mean free path λ, which isn't calculated. Correlations that make electrons heavier are left out."], "structure": {"cell": {"a": 4.158, "c": 20.461}, "sites": [["Mg", "2g", 0, 0, 0.1985], ["Mg", "2g", 0, 0, 0.3993], ["Ga", "1c", 0.5, 0.5, 0], ["Ga", "2e", 0, 0.5, 0.5], ["Ga", "2h", 0.5, 0.5, 0.1981], ["Ga", "2h", 0.5, 0.5, 0.3989], ["Ga", "4i", 0, 0.5, 0.0965], ["Ga", "4i", 0, 0.5, 0.2988], ["Al", "1a", 0, 0, 0]], "relaxed_in": "r²SCAN", "starting_structure": "a calculated one from the Alexandria database"}, "values": {"plasma_frequency_eV": 8.74, "rms_fermi_velocity_1e5_m_per_s": 12.4, "resistivity_times_mean_free_path_1e-16_ohm_m2": 8.42, "lowest_plasma_frequency_eV": 8.08, "highest_plasma_frequency_eV": 9.05, "resistivity_times_mean_free_path_along_best_axis_1e-16_ohm_m2": 7.79, "resistivity_times_mean_free_path_along_worst_axis_1e-16_ohm_m2": 10.0}, "ground_state": {"method": "r²SCAN", "program": "dft", "energy_above_hull_meV_per_atom": 88, "magnetic_order": "none"}, "notes_on_the_results": {"notes": ["The plasma frequency is 9.05 eV in the ab plane and 8.08 along c, with a root mean square of 8.74. On their own k-mesh, these sums have 0.34 states per eV and atom at the Fermi level.", "The resistivity times λ is 7.79 × 10⁻¹⁶ Ω m² in the ab plane and 10.0 along c, with a harmonic mean of 8.42."]}, "run_times": {"this_property": ["r²SCAN single point with band energies, 20 runs (20 atoms, 128 k-points): from 11 s (bands at 40 k-points) to 1.7 min (bands at 1,208 k-points) on 16 vCPUs, summing to 20 min.", "BoltzTraP2, band interpolation and Boltzmann transport, 6 runs (20 atoms): from 13 s (14 bands, 40 irreducible k-points) to 72 s (14 bands, 2,640 irreducible k-points) on 4 vCPUs, summing to 3.0 min.", "BoltzTraP2, band interpolation and Boltzmann transport (20 atoms, 14 bands, 7,245 irreducible k-points): 5.0 min on 32 vCPUs (Intel Xeon).", "Together these used 8.2 vCPU-hours."]}}